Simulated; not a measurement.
{"formula": "Ti3AlC2", "space_group": "P6_3/mmc", "property": "the optical frequencies, with the atoms that move in each", "method": {"name": "lattice dynamics at Γ, starting from the crystal as relaxed in revPBE", "program": "our DFT code", "run_in": "revPBE", "as_run": ["Our DFT code calculated the vibrations at Γ by perturbation theory in revPBE, for the relaxed crystal."], "in_general": "The harmonic frequencies at the zone centre of the primitive cell are calculated in the ground state's own method and magnetic order, for a metal or an insulator. They leave out the longitudinal shift, anharmonicity and the rest of the zone, so they can't show that a crystal is stable. Against 15 or more crystals' measurements, r²SCAN's and HSE06's highest frequency was typically 2 or 3% off, more if soft. Our DFT code gives the force constants, or VASP the forces on displaced atoms, from which our own scripts take them. The scripts impose the crystal's symmetry and the acoustic sum rule, and find the modes."}, "notes": ["Our DFT code calculated the vibrations at Γ by perturbation theory in revPBE, for the relaxed crystal."], "values": {"lowest_optical_vibration_at_Γ_in_cm⁻¹": 73, "highest_vibration_at_Γ_without_the_longitudinal_shift_in_cm⁻¹": 646}, "structure": {"cell": {"a": 3.093, "c": 18.763}, "sites": [["Ti", "2a", 0, 0, 0], ["Ti", "4f", "1/3", "2/3", 0.1267], ["Al", "2b", 0, 0, 0.25], ["C", "4f", "1/3", "2/3", 0.5693]], "relaxed_in": "revPBE", "starting_structure": "a calculated one from the Materials Project"}, "notes_on_the_results": {"notes": ["Optical vibrations at Γ in cm⁻¹, each with the element that has the largest share of its kinetic energy: 73 (×2, 86% Ti), 112 (87% Ti), 122 (×2, 65% Al), 160 (×2, 85% Al), 178 (×2, 92% Ti), 193 (49% Ti), 193 (×2, 59% Ti), 264 (93% Ti), 271 (×2, 100% Ti), 272 (×2, 98% Ti), 277 (76% Al), 329 (53% Al), 383 (96% Ti), 396 (86% Ti), 531 (83% C), 540 (83% C), 607 (×2, 92% C), 608 (×2, 92% C), 609 (×2, 85% C), 610 (×2, 86% C), 642 (93% C), 646 (93% C).", "Each element's frequency in cm⁻¹, if one of its atoms moved in every primitive cell, all in step, with the other atoms held, as a root mean square over sites and directions: Ti 274, Al 200 and C 571. That leaves out the forces between an atom and its own copies, the nearest 3.1 Å away, so an atom that moved alone could be far faster. The root mean square of all the frequencies at Γ, with the three acoustic ones as zero, is 391 cm⁻¹."]}, "run_times": {"this_calculation": ["Our DFT code, revPBE DFPT Γ-point phonons with their ground state (12 atoms, 768 k-points): 2.0 min on 16 vCPUs (Intel Xeon)."]}}